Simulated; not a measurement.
{"formula": "VRhPt14", "space_group": "P4/mmm", "property": "magnetic ground state among collinear orders", "method": {"name": "r²SCAN", "program": "dft", "known_error": "On metals of V to Ni other than oxides and halides in our tests, it told rightly whether a magnet has a net moment or is an antiferromagnet in 82 of 96, made strong magnets' net moments 14% too large on average, and gave moments to 13 of 22 that have no magnetic order. Its competing phases and elements may have used any of our builds. Put on one zero, their energies agreed within 0.13 meV per atom in nine of ten, but about one magnetic run in fifty ended in another state."}, "notes": ["The moments are spins alone, and a site's is that within a sphere whose radius is about 0.4 of its atom's shortest bond.", "A label such as Pt1 counts that element's sites, in the structure's order.", "The values with spin–orbit coupling rest on a further run, with no atom moved and the spins started along c. All the others leave it out.", "Moments that are too large can reverse the polarisation's sign, as they do in iron.", "In our tests r²SCAN made most magnetic metals' net moments too large, a few by over half. A weak moment can be several times too large, and even a large one may not be real."], "caution": "Some of these results are doubtful; see the notes after them.", "structure": {"cell": {"a": 5.533, "c": 7.876}, "sites": [["V", "1a", 0, 0, 0], ["Rh", "1c", 0.5, 0.5, 0], ["Pt", "1b", 0, 0, 0.5], ["Pt", "1d", 0.5, 0.5, 0.5], ["Pt", "2e", 0, 0.5, 0.5], ["Pt", "2f", 0, 0.5, 0], ["Pt", "8r", 0.2481, 0.2481, 0.2429]], "relaxed_in": "r²SCAN", "starting_structure": "a calculated one from the Alexandria database"}, "values": {"magnetic_order": "ferrimagnetic", "kind_of_order_is_decided_in_this_method": true, "net_moment_μB_per_formula_unit": 1.54, "magnetisation_T": 0.074, "site_moments_μB": {"V": -1.43, "Rh": 0.67, "Pt1": 0.07, "Pt2": 0.17, "Pt3": 0.18, "Pt4": 0.23, "Pt5": 0.18}, "spin_polarisation_at_fermi_level_percent": -14, "with_spin_orbit": {"sizes_of_spin_moments_μB": {"V": 1.39, "Rh": 0.43, "Pt": {"from": 0.04, "to": 0.18}}, "net_spin_moment_μB_per_formula_unit": 0.75}, "without_it_on_the_same_k_points": {"sizes_of_spin_moments_μB": {"V": 1.43, "Rh": 0.59, "Pt": {"from": 0.11, "to": 0.27}}, "net_spin_moment_μB_per_formula_unit": 1.86}, "list_of_orders": [{"order": "the ground state's order (spins opposed in all of the Rh–V pairs at 3.92 Å and none of the V–V pairs at 7.82 Å)", "energy_meV_per_magnetic_atom": -75}, {"order": "spins opposed in all of the V–V pairs at 7.82 Å (no moment on Rh)", "energy_meV_per_magnetic_atom": -49}, {"order": "no moments", "energy_meV_per_magnetic_atom": 0}]}, "ground_state": {"method": "r²SCAN", "program": "dft", "energy_above_hull_meV_per_atom": 16}, "notes_on_the_results": {"notes": ["By their coarse meshes of k-points, the list's energies can be several meV off.", "The polarisation is averaged over about 0.1 eV, and is negative since it favours the minority spin.", "This is the lowest state found from 13 collinear starts. The list's distances and energies, per V, are from rougher runs with fewer k-points, on the structure relaxed from parallel spins. With the two compared states relaxed and with the full k-points, this state lies 97 meV per V below the state without moments."]}}